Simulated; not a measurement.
{"formula": "AgGaSe2", "space_group": "I-42d", "property": "the electronic and static permittivities, Born charges and optical vibrations at Γ", "method": {"name": "the dielectric response, starting from the crystal as relaxed in revPBE", "program": "our DFT code", "as_run": ["Our DFT code calculated the response to a field and the vibrations at Γ by perturbation theory in revPBE, for the relaxed crystal. The k-mesh may be coarse for the vibrations. It wasn't refined further, since a small error in their forces would change the static permittivity by under 4%."], "in_general": "Perturbation theory gives the electronic permittivity and, except in most magnets, the Born charges. Where it can't take the ground state's functional, another stands in. Harmonic vibrations give the ions' part. Against measurements, r²SCAN's electronic permittivity was typically 5% off (HSE06's 2%), at worst 31% high or 66% low, and the top frequency 3%. Across 120 crystals, r²SCAN's static permittivity was typically 4% off below 20, and 21% above. Our DFT code gives the electrons' response and force constants. A repeat uses VASP. Our own scripts take slopes where runs give only forces or Berry phases, impose symmetry and sum rules, find the modes, and apply Gonze and Lee's formulas.", "caveats": ["In our tests r²SCAN's ε∞ was 7% above measurement in GaAs, but 29% in Cu₂O, whose band edge has d states."]}, "notes": ["Our DFT code calculated the response to a field and the vibrations at Γ by perturbation theory in revPBE, for the relaxed crystal. The k-mesh may be coarse for the vibrations. It wasn't refined further, since a small error in their forces would change the static permittivity by under 4%."], "caution": "Some of these results are doubtful; see the notes after them.", "structure": {"cell": {"a": 6.118, "c": 11.346}, "sites": [["Ag", "4a", 0, 0, 0], ["Ga", "4b", 0, 0, 0.5], ["Se", "8d", 0.2809, 0.25, 0.125]], "relaxed_in": "revPBE", "starting_structure": "a measured one from the Crystallography Open Database"}, "values": {"electronic_permittivity": null, "static_permittivity": null, "refractive_index": null, "birefringence": null, "lowest_optical_vibration_at_Γ_in_cm⁻¹": null, "highest_vibration_at_Γ_without_the_longitudinal_shift_in_cm⁻¹": null, "highest_vibration_at_Γ_with_the_longitudinal_shift_in_cm⁻¹": null}, "notes_on_the_results": {"notes": ["This tool's values are printed only as calculated, and are too unsure to count as results. In revPBE the least direct gap is only 0.26 eV, which is under the limit that we set for relying on the response to a field. The response to a field didn't converge with the k-points. Our DFT code puts the error of ε∞ at 6.2.", "Electronic permittivity ε∞, with the ions held: 9.67 in the plane of a and b and 10.41 along c, with a mean of 9.92. Well below the gap and above the vibrations, the mean gives a refractive index of 3.149, and the birefringence is 0.117, with the higher index for a field along c. In revPBE, whose gaps are usually too narrow, the least direct gap is only 0.26 eV, so the index and the figures that follow from it may be too large. In our tests r²SCAN's ε∞ was 7% above measurement in GaAs, but 29% in Cu₂O, whose band edge has d states.", "Born charges in e, as means over directions: Ag +1.36, Ga +2.76, Se −2.06 (principal values −2.99, −1.80 and −1.40).", "Static permittivity, with the ions free and the cell held: 13.5 in the plane of a and b and 14.1 along c, with a mean of 13.7. Of the 3.78 that the ions add to the mean, 0.88 comes from the vibration at 212 cm⁻¹ (kinetic energy 56% Se and 44% Ga), 0.64 from that at 214 cm⁻¹ (60% Se and 40% Ga) and 0.58 from that at 135 cm⁻¹ (73% Se, 16% Ag and 10% Ga). The lowest vibration that adds 0.1 or more is at 28 cm⁻¹ (69% Ag and 27% Se), and adds 0.23. The polar vibrations' mean frequency, weighted by what each adds and taken over inverse squares, is 90 cm⁻¹.", "Optical vibrations at Γ, without the longitudinal shift, in cm⁻¹: 28* (×2), 50*, 52, 74* (×2), 117* (×2), 135*, 138* (×2), 139, 142, 155, 181, 212* (×2), 213, 214*, 218* (×2). Those marked * are infrared-active. The lowest one's kinetic energy is 69% Ag and 27% Se, and the highest one's 66% Ga and 34% Se. With the field that a long polar wave brings, the highest frequency in any direction is 237 cm⁻¹, and that vibration's kinetic energy is 59% Ga and 41% Se."], "on_the_method": {"caveats": ["This tool's values are printed only as calculated, and are too unsure to count as results.", "In revPBE, whose gaps are usually too narrow, the least direct gap is only 0.26 eV, so the index and the figures that follow from it may be too large."]}}, "run_times": {"this_calculation": ["Our DFT code, revPBE DFPT Γ-point phonons, permittivity and Born charges with their ground state (8 atoms, 200 k-points, 800-point k-mesh for the field's response in a reduced basis): 3.0 min on 16 vCPUs (Intel Xeon).", "Our DFT code, revPBE DFPT permittivity and Born charges with their ground state (8 atoms, 800 k-points, 1,920-point k-mesh for the field's response in a reduced basis): 9.5 min on 32 vCPUs (AMD EPYC).", "Together these used 5.9 vCPU-hours."]}}